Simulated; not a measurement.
{"title": "On ZnF₂(110), one Zn atom takes 2 Br in exchange for the surface's halide", "sort": "ligand exchange", "process": "A model of a step in thermal atomic layer etching. Materials and reagents are varied systematically, so this pair needn't be a known or workable etch.", "surface": "ZnF₂(110). The reacting atom is one of the top Zn atoms, chosen for its low coordination. It starts with 5 F as neighbours, of which no F is terminal.", "notation": "Each energy is that of its equation's right side less the left, so it's negative where energy is released. What isn't in square brackets is a gas.", "series": [{"series": "On fluorides and fluorinated surfaces, a metal atom takes 2 Br in exchange for the surface's halide", "what_changes": "the surface", "here": "ZnF₂(110)"}, {"series": "On the (110) face of a rutile difluoride, a metal atom takes 2 Br in exchange for the surface's halide", "what_changes": "the compound", "here": "ZnF₂"}, {"series": "On ZnF₂(110), one Zn atom takes 2 of an anionic ligand in exchange for the surface's halide", "what_changes": "the ligand", "here": "Br"}, {"series": "On ZnF₂(110), one Zn atom takes one Br after another", "what_changes": "their number", "here": 2}, {"series": "On fluorides and fluorinated surfaces, a metal atom takes as many Br as its valence", "what_changes": "the surface", "here": "ZnF₂(110)"}], "method": {"slab": "The slab was cut from the crystal, at r²SCAN+rVV10's lattice, as a stoichiometric and nonpolar one whose ending the learned potential PET-MAD chose. Both its sides were relaxed in r²SCAN+rVV10 before its lowest atoms were held. For this record DFT relaxed all but the 40 held atoms of the slab's 144 (Zn₄₈F₉₆), in a periodic cell of 13.24 by 14.13 Å at 62° (1.65 nm²) that is 30 Å high.", "dft": "Plane-wave PAW DFT in our DFT code, with a cutoff of 570 eV (around which the plane waves fade out), the Γ point alone, Gaussian smearing of 0.02 eV and a dipole correction. Each gas is one molecule in a box, at the same cutoff. Structures were converged on r²SCAN+rVV10's own forces, to 0.03 eV/Å unless a doubt says otherwise, by our optimiser, in which a learned potential only chooses the next point. Each energy is then a single point with a search for lower electronic states, magnetic ones included. The values in HSE06-D3(BJ), rev-vdW-DF2, RPBE and ωB97M-V are such single points on r²SCAN+rVV10's structures, and not those methods' own minima or saddles. RPBE has no dispersion term, so can put a state that dispersion binds, as it does a large adsorbed molecule, far too high.", "search": "Each changed surface was searched with the potential PET-MAD-S 1.6, learned from r²SCAN without spin, with D3(BJ) added, in 144 to 624 relaxations from random starts, short hot dynamics, ligands placed anew and hops of anions. Only forms in which every ligand is whole and bonded to the reacting atom, and no other metal atom has moved by over 1.6 Å, were counted. Those counts include a deeper search, from new starts and with more moves of anions, for the surface with 2 Br on its Zn atom and 2 F fewer and the surface without its Zn atom and 2 F. The vacancy was also searched without the limit on moves. Molecules' shapes and spins were searched with the learned potential OrbMol-v2. DFT relaxed the lowest one or few of each, and its own lowest is given. A lower form may exist.", "crystal": "The bulk crystal is ZnF₂ in the space group P4_2/mnm, relaxed in r²SCAN+rVV10, with a 5×5×7 mesh of k-points."}, "known_errors": ["This sort missed our check against the temperatures at which chlorosilanes and TiCl₄ begin to etch fluoride powders, which tests only an order. Over 17 cases, the energy of an atom's whole removal from one flat face in r²SCAN+rVV10 put 28 of 38 like pairs (74%) in the measured order, where the mark was 75% and chance gives 50%. Those cases rest on seven slabs, and no other ligand or sort of surface was tested.", "A search with twice the effort and another seed led DFT to a form of one of the changed surfaces over 0.1 eV lower in 11 of 46 repeated cases (by up to 1.33 eV). Those repeats were made without any deeper search. On halides, slabs with 1.5 to 2.1 times the atoms changed 12 cases' energies by 0.076 eV on average (2.1% of their mean size), and by at most 0.22. VASP, on the same structures and where it found the same total moments, changed 26 cases' energies by 0.035 eV on average (1.3% of their mean size), and by at most 0.18. A finer k-mesh changed 24 cases' energies by 0.007 eV on average (0.2% of their mean size), and by at most 0.08.", "With two or more ligands on the atom, one search alone can miss a far lower form. ", "Molecules and crystals passed our check of the changes between like cases, against measured or tabulated enthalpies, which include the vibrations that these energies lack. r²SCAN+rVV10's mean errors, with their shares of the enthalpies' mean size, were 0.17 eV (5%) for 19 sublimations of halides, 0.10 eV (9%) for 13 gaseous dimers and adducts, 0.31 eV (33%) for 9 gas reactions that each exchange two to four F for Cl (half of it from InF₃ alone) and 0.33 eV (35%) for 4 reactions that form gaseous acetylacetonates. In the first two groups its values mostly lie above the enthalpies. On r²SCAN+rVV10's structures the four shares were 4, 8, 50 and 52% in HSE06-D3(BJ); 11, 10, 39 and 46% in rev-vdW-DF2; 43, 42, 41 and 53% in RPBE; 4, 5, 35 and 24% in ωB97M-V.", "Energies are electronic ones, extrapolated to no smearing, with no zero-point, thermal or entropy terms and no spin–orbit coupling. They hold for this slab and coverage, and the slab's size wasn't varied for this case.", "These are differences between minima. No barrier was calculated, nor any decomposition of the ligands, and each gas is the one written molecule, though some would condense or form larger ones."], "values": [{"quantity": "energy to take up the last ligand from its acid", "definition": "[the surface with 1 Br on its Zn atom and 1 F fewer] + HBr → [the surface with 2 Br on its Zn atom and 2 F fewer] + HF", "eV": {"r²SCAN+rVV10": -0.36, "HSE06-D3(BJ)": -0.49, "rev-vdW-DF2": -0.3, "RPBE": 0.04, "ωB97M-V": -0.33}, "agreement": "The 4 methods with dispersion agree on the sign, and span 0.19 eV, or 53% of r²SCAN+rVV10's value. RPBE, without dispersion, has the opposite sign to r²SCAN+rVV10."}, {"quantity": "energy for the atom to leave with its ligands", "definition": "[the surface with 2 Br on its Zn atom and 2 F fewer] → [the surface without its Zn atom and 2 F] + ZnBr₂", "eV": {"r²SCAN+rVV10": 3.15, "HSE06-D3(BJ)": 2.75, "rev-vdW-DF2": 2.31, "RPBE": 0.43, "ωB97M-V": 2.93}, "agreement": "The 4 methods with dispersion agree on the sign, and span 0.84 eV, or 27% of r²SCAN+rVV10's value. RPBE, without dispersion, has the same sign as r²SCAN+rVV10."}, {"quantity": "energy for the atom to leave as its plain halide", "definition": "[the starting surface] → [the surface without its Zn atom and 2 F] + ZnF₂", "eV": {"r²SCAN+rVV10": 4.03, "HSE06-D3(BJ)": 3.59, "rev-vdW-DF2": 3.09, "RPBE": 1.83, "ωB97M-V": 3.85}, "agreement": "The 4 methods with dispersion agree on the sign, and span 0.94 eV, or 23% of r²SCAN+rVV10's value. RPBE, without dispersion, has the same sign as r²SCAN+rVV10."}, {"quantity": "energy of the whole removal from this site", "definition": "[the starting surface] + 2 HBr → [the surface without its Zn atom and 2 F] + ZnBr₂ + 2 HF", "eV": {"r²SCAN+rVV10": 2.38, "HSE06-D3(BJ)": 1.76, "rev-vdW-DF2": 1.56, "RPBE": 0.27, "ωB97M-V": 2.15}, "agreement": "The 4 methods with dispersion agree on the sign, and span 0.82 eV, or 34% of r²SCAN+rVV10's value. RPBE, without dispersion, has the same sign as r²SCAN+rVV10."}, {"quantity": "energy of the vacancy's healing", "definition": "[the surface without its Zn atom and 2 F] → [the surface without its Zn atom and 2 F, with its other metal atoms free to change sites]", "eV": {"HSE06-D3(BJ)": -0.65, "rev-vdW-DF2": -0.64, "RPBE": -0.57, "ωB97M-V": -0.68}}, {"quantity": "energy of the whole removal from the bulk crystal", "definition": "[one Zn atom's share of the bulk crystal] + 2 HBr → ZnBr₂ + 2 HF", "eV": {"r²SCAN+rVV10": 1.2, "HSE06-D3(BJ)": 0.75, "rev-vdW-DF2": 0.64, "RPBE": -0.28, "ωB97M-V": 1.02}, "agreement": "The 4 methods with dispersion agree on the sign, and span 0.56 eV, or 47% of r²SCAN+rVV10's value. RPBE, without dispersion, has the opposite sign to r²SCAN+rVV10."}, {"quantity": "energy to take up the last ligand from another reagent", "definition": "[the surface with 1 Br on its Zn atom and 1 F fewer] + SiBr₄ → [the surface with 2 Br on its Zn atom and 2 F fewer] + SiFBr₃", "eV": {"r²SCAN+rVV10": -0.91, "HSE06-D3(BJ)": -0.89, "rev-vdW-DF2": -0.78, "RPBE": -0.42, "ωB97M-V": -0.86}, "agreement": "The 4 methods with dispersion agree on the sign, and span 0.13 eV, or 14% of r²SCAN+rVV10's value. RPBE, without dispersion, has the same sign as r²SCAN+rVV10."}, {"quantity": "energy of the whole removal from this site by that reagent", "definition": "[the starting surface] + 2 SiBr₄ → [the surface without its Zn atom and 2 F] + ZnBr₂ + 2 SiFBr₃", "eV": {"r²SCAN+rVV10": 1.28, "HSE06-D3(BJ)": 0.95, "rev-vdW-DF2": 0.6, "RPBE": -0.64, "ωB97M-V": 1.08}, "agreement": "The 4 methods with dispersion agree on the sign, and span 0.68 eV, or 53% of r²SCAN+rVV10's value. RPBE, without dispersion, has the opposite sign to r²SCAN+rVV10."}], "notes": ["The energies of leaving and removal are to the vacancy at the atom's own site. Adding the energy of healing gives them once its neighbours have moved."], "states": {"about": "All of these are r²SCAN+rVV10's, unless a key names another method. An atom's number is its place in the cell, and a bonded neighbour is any atom within about 1.3 times the sum of the covalent radii. A slab's gap and edges are those of the whole thin slab at its k-points, surface states and underside included, so they aren't the material's own. Where a molecule has no bound empty level, its LUMO is a state of its box. The dipole is the whole cell's, and is positive where its positive end is on top. Numbers differ from state to state. Positions are those of the reacting atom, its ligands and their bonded neighbours, or of the atoms around a vacancy, with the vacuum along +z.", "each": [{"state": "the starting surface", "formula": "Zn₄₈F₉₆", "bonded_neighbours_Å": {"Zn43": "F87 1.96, F100 2.00, F120 2.00, F97 2.00, F123 2.00"}, "bonds_that_tie_it_to_the_surface_Å": {"Zn43": [1.96, 2.0, 2.0, 2.0, 2.0]}, "bader_charges_e": {"Zn43": 1.52}, "gap_eV": {"r²SCAN+rVV10": 3.79, "HSE06-D3(BJ)": 5.55}, "band_edges_from_the_vacuum_eV": {"r²SCAN+rVV10": {"highest_filled": -8.34, "lowest_empty": -4.55}, "HSE06-D3(BJ)": {"highest_filled": -9.63, "lowest_empty": -4.08}}, "dipole_e_Å": -0.05, "positions_Å": "Zn43 9.98 6.24 13.81; F87 9.83 6.24 11.85; F97 11.22 4.68 13.87; F100 11.22 7.80 13.88; F120 8.77 4.68 14.12; F123 8.77 7.80 14.12"}, {"state": "the surface with 1 Br on its Zn atom and 1 F fewer", "formula": "Zn₄₈BrF₉₅", "other_starts_relaxed_by_dft_lie_higher_by_eV": [0.09, 0.09, 0.25], "bonded_neighbours_Å": {"Zn43": "F87 2.04, F122 2.07, F119 2.07, F97 2.08, F99 2.08, Br144 2.62"}, "bonds_that_tie_it_to_the_surface_Å": {"Zn43": [2.04, 2.07, 2.07, 2.08, 2.08]}, "ligands'_bonds_to_metal_atoms_Å": ["Br: Br144–Zn22 2.58, Br144–Zn24 2.58, Br144–Zn43 2.62"], "rise_from_its_starting_place_Å": 0.09, "bader_charges_e": {"Zn43": 1.45, "Br144": -0.53}, "gap_eV": {"r²SCAN+rVV10": 3.72, "HSE06-D3(BJ)": 4.94}, "dipole_e_Å": 0.07}, {"state": "the surface with 2 Br on its Zn atom and 2 F fewer", "formula": "Zn₄₈Br₂F₉₄", "other_starts_relaxed_by_dft_lie_higher_by_eV": [0.0, 0.19], "bonded_neighbours_Å": {"Zn43": "F97 1.99, F87 2.05, F99 2.08, F119 2.15, Br144 2.46, Br143 2.76"}, "bonds_that_tie_it_to_the_surface_Å": {"Zn43": [1.99, 2.05, 2.08, 2.15]}, "ligands'_bonds_to_metal_atoms_Å": ["Br: Br143–Zn22 2.51, Br143–Zn24 2.52, Br143–Zn43 2.76", "Br: Br144–Zn38 2.70, Br144–Zn43 2.46, Br144–Zn44 2.39"], "rise_from_its_starting_place_Å": 0.11, "bader_charges_e": {"Zn43": 1.38, "Br143": -0.53, "Br144": -0.46, "sum over the ligands": -0.99}, "gap_eV": {"r²SCAN+rVV10": 3.64, "HSE06-D3(BJ)": 4.82}, "band_edges_from_the_vacuum_eV": {"r²SCAN+rVV10": {"highest_filled": -8.06, "lowest_empty": -4.42}, "HSE06-D3(BJ)": {"highest_filled": -8.76, "lowest_empty": -3.94}}, "dipole_e_Å": 0.09, "positions_Å": "Zn22 13.30 4.59 13.92; Zn24 13.29 7.88 13.88; Zn38 6.60 7.80 14.01; Zn43 10.36 6.19 13.92; Zn44 10.09 9.43 13.81; F87 9.82 6.23 11.95; F97 11.29 4.48 13.49; F99 11.34 7.92 13.31; F119 8.86 4.68 14.17; Br143 12.53 6.24 15.64; Br144 9.02 7.81 15.20"}, {"state": "HBr", "formula": "HBr", "bonded_neighbours_Å": {"H1": "Br2 1.42"}, "bader_charges_e": {"H1": 0.13, "Br2": -0.13}}, {"state": "HF", "formula": "HF", "bonded_neighbours_Å": {"H1": "F2 0.92"}, "bader_charges_e": {"H1": 0.72, "F2": -0.72}}, {"state": "the surface without its Zn atom and 2 F", "formula": "Zn₄₇F₉₄", "other_starts_relaxed_by_dft_lie_higher_by_eV": [0.1, 0.11], "bonded_neighbours_Å": {"F86": "Zn15 1.92, Zn17 1.93", "F96": "Zn42 1.90, Zn22 1.92", "F99": "Zn24 1.90, Zn43 1.91", "F119": "Zn42 1.91, Zn36 1.92", "Zn43": "F128 1.88, F99 1.91, F90 1.99, F124 2.08, F102 2.10", "Zn36": "F131 1.91, F119 1.92, F121 1.96, F118 2.06, F120 2.14", "Zn38": "F128 1.93, F132 1.93, F131 1.95, F123 2.15, F122 2.17, F121 2.22", "Zn22": "F127 1.92, F96 1.92, F97 1.97, F94 2.00, F95 2.18"}, "gap_eV": {"r²SCAN+rVV10": 3.79, "HSE06-D3(BJ)": 5.56}, "dipole_e_Å": 0.13, "positions_Å": "Zn22 13.20 4.50 13.74; Zn36 6.74 4.86 13.82; Zn38 6.72 7.88 14.09; Zn43 10.00 9.27 13.84; F86 9.79 6.23 11.87; F96 11.29 4.52 13.95; F99 11.41 7.98 13.91; F119 8.34 4.06 14.52"}, {"state": "ZnBr₂", "formula": "ZnBr₂", "bonded_neighbours_Å": {"Zn1": "Br2 2.19, Br3 2.19"}, "bader_charges_e": {"Zn1": 0.95, "Br2": -0.47, "Br3": -0.47}, "homo_lumo_gap_eV": {"r²SCAN+rVV10": 5.29, "HSE06-D3(BJ)": 6.05}, "positions_Å": "Zn1 8.00 8.00 8.00; Br2 9.18 6.50 6.92; Br3 6.83 9.50 9.08"}, {"state": "ZnF₂", "formula": "ZnF₂", "bonded_neighbours_Å": {"Zn1": "F3 1.71, F2 1.71"}, "bader_charges_e": {"Zn1": 1.36, "F3": -0.68}}, {"state": "the surface without its Zn atom and 2 F, with its other metal atoms free to change sites", "formula": "Zn₄₇F₉₄", "other_starts_relaxed_by_dft_lie_higher_by_eV": [0.11], "bonded_neighbours_Å": {"Zn38": "F122 1.93, F86 1.97, F96 2.01, F120 2.03, F131 2.03", "F86": "Zn38 1.97, Zn15 2.03, Zn17 2.03", "F96": "Zn42 1.98, Zn38 2.01, Zn22 2.12", "F120": "Zn24 2.03, Zn43 2.03, Zn38 2.03", "Zn43": "F122 1.93, F90 1.97, F101 2.01, F120 2.03, F123 2.03", "Zn42": "F82 1.96, F96 1.98, F115 2.00, F93 2.01, F131 2.02", "Zn24": "F128 1.94, F127 1.94, F120 2.03, F98 2.03, F99 2.14, F97 2.14", "Zn36": "F119 1.88, F130 1.91, F117 2.01, F118 2.07, F131 2.07"}, "gap_eV": {"r²SCAN+rVV10": 3.79, "HSE06-D3(BJ)": 5.55}, "dipole_e_Å": 0.3}, {"state": "SiBr₄", "formula": "SiBr₄", "bonded_neighbours_Å": {"Si1": "Br4 2.19, Br3 2.19, Br5 2.19, Br2 2.19"}, "bader_charges_e": {"Si1": 2.72, "Br5": -0.68}}, {"state": "SiFBr₃", "formula": "SiBr₃F", "bonded_neighbours_Å": {"Si1": "F2 1.58, Br3 2.18, Br4 2.18, Br5 2.18"}, "bader_charges_e": {"Si1": 2.94, "F2": -0.86}}]}, "run_times": ["r²SCAN+rVV10 relaxation in our DFT code, with the learned potential PET-MAD choosing the steps, 13 runs (141 to 144 atoms): 34 to 80 s each on 16 vCPUs (AMD EPYC, Intel Xeon).", "r²SCAN+rVV10 single point in our DFT code, with a search for lower electronic states, 13 runs (141 to 144 atoms): 64 to 134 s each on 16 vCPUs (AMD EPYC, AMD EPYC 9R45, Intel Xeon).", "search for low forms with the learned potential PET-MAD and D3(BJ), 6 runs (141 to 144 atoms): 1,139 to 4,785 s each on 16 vCPUs (AMD EPYC, Intel Xeon).", "search for low forms with the learned potential PET-MAD and D3(BJ), 2 runs (141 to 144 atoms): 1,988 to 2,667 s each on 32 vCPUs (AMD EPYC, Intel Xeon).", "rev-vdW-DF2 single point in our DFT code, with a search for lower electronic states, 5 runs (141 to 144 atoms): 45 to 64 s each on 16 vCPUs (AMD EPYC).", "RPBE single point in our DFT code, with a search for lower electronic states, 5 runs (141 to 144 atoms): 33 to 90 s each on 16 vCPUs (AMD EPYC).", "HSE06-D3(BJ) single point in our DFT code, with a search for lower electronic states, 3 runs (141 to 144 atoms): 16 to 18 s each on one H200.", "ωB97M-V single point in our DFT code, with a search for lower electronic states, 3 runs (141 to 144 atoms): 41 to 44 s each on one H200.", "HSE06-D3(BJ) single point in our DFT code, with a search for lower electronic states (144 atoms): 873 s on 16 vCPUs (Intel Xeon).", "ωB97M-V single point in our DFT code, with a search for lower electronic states (144 atoms): 1,406 s on 16 vCPUs (Intel Xeon).", "search for a molecule's low forms with the learned potential OrbMol-v2, 6 runs (2 to 5 atoms): 9 to 16 s each on 8 vCPUs (AMD EPYC, Intel Xeon).", "r²SCAN+rVV10 relaxation of a molecule in our DFT code, with the learned potential OrbMol-v2 choosing the steps, 6 runs (2 to 5 atoms): 12 to 22 s each on 16 vCPUs (AMD EPYC).", "r²SCAN+rVV10 single point of a molecule in our DFT code, with a search for lower electronic states, 6 runs (2 to 5 atoms): 30 to 40 s each on 8 vCPUs (AMD EPYC).", "rev-vdW-DF2 single point of a molecule in our DFT code, with a search for lower electronic states, 6 runs (2 to 5 atoms): 16 to 39 s each on 8 vCPUs (AMD EPYC).", "RPBE single point of a molecule in our DFT code, with a search for lower electronic states, 6 runs (2 to 5 atoms): 9 to 18 s each on 8 vCPUs (AMD EPYC).", "HSE06-D3(BJ) single point of a molecule in our DFT code, with a search for lower electronic states, 3 runs (2 to 3 atoms): 19 to 22 s each on 8 vCPUs (AMD EPYC).", "ωB97M-V single point of a molecule in our DFT code, with a search for lower electronic states, 3 runs (2 to 3 atoms): 59 to 66 s each on 8 vCPUs (AMD EPYC).", "ωB97M-V single point in our DFT code, with a search for lower electronic states (141 atoms): 42 s on one H100.", "HSE06-D3(BJ) single point of a molecule in our DFT code, with a search for lower electronic states, 3 runs (3 to 5 atoms): 9 to 11 s each on one H200.", "ωB97M-V single point of a molecule in our DFT code, with a search for lower electronic states, 2 runs (3 to 5 atoms): 17 to 19 s each on one H200.", "HSE06-D3(BJ) single point in our DFT code, with a search for lower electronic states (141 atoms): 18 s on one H100.", "ωB97M-V single point of a molecule in our DFT code, with a search for lower electronic states (5 atoms): 17 s on one H100.", "r²SCAN+rVV10 single point of the bulk crystal in our DFT code, with a search for lower electronic states (6 atoms): 3 s on 16 vCPUs (AMD EPYC).", "rev-vdW-DF2 single point of the bulk crystal in our DFT code, with a search for lower electronic states (6 atoms): 4 s on 16 vCPUs (AMD EPYC).", "RPBE single point of the bulk crystal in our DFT code, with a search for lower electronic states (6 atoms): 3 s on 16 vCPUs (AMD EPYC).", "HSE06-D3(BJ) single point of the bulk crystal in our DFT code, with a search for lower electronic states (6 atoms): 47 s on 16 vCPUs (AMD EPYC).", "ωB97M-V single point of the bulk crystal in our DFT code, with a search for lower electronic states (6 atoms): 15 s on one H200."]}